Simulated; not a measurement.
{"series": "Core levels of the products of the adsorption of SiCl2 on the metals, nitrides and oxides that meet in selective deposition", "what_changes": "the surface", "about": "These values are gathered from the members' own records, and the series may have further members that aren't given here. A pair of members is compared in the methods that have both. The methods disagree on it if two put it in opposite orders, each by more than any stated margin, and it's otherwise too close to tell if one is within that margin. Signs are counted likewise. A percentage is null where the mean size is within the margin. Agreement between methods doesn't show that they're right.", "quantities": [{"quantity": "Si 2p3/2 binding energy from the Fermi level, in eV", "methods_and_checks": ["Plane-wave PAW DFT in VASP 6.6.1, as the difference of total energies with and without a core hole, corrected on a surface for the hole's periodic images. Each functional takes the same structure, which r²SCAN+rVV10 in our DFT code relaxed, mostly from a learned potential's proposal. Each element's binding energies are tied to one measured line, so the functionals' agreement on their size shows little, and it's their changes between members that test them. The runs have a frozen core, and on our test molecules r²SCAN's 2p shifts of Al, Si, P and S were on average 6 to 7% larger than all-electron PySCF's, by up to 0.6 eV, and some metals' were off by as large a share or more. A small shift whose initial- and final-state parts nearly cancel can be off by a larger one. A member with unlike atoms of an element gives the sort that its note names. Unless the quantity names an element, that atom can be of another element from one member to the next, as the one that binds comes first. Outside metals each face has its own zero, its vacuum level, so a change of binding energy between faces includes that of their potentials, and spectra wouldn't show it as it stands. Members can differ in their site and coverage, and their own records have the known errors."], "members": [{"member": "bare Cu(111)", "note": "2p3/2 of Si in ClSi, bonded to Cl, and to 3 Cu of the surface; its sort is unchecked against measurements", "r²SCAN": 99.63, "RPBE": 99.68, "PBEsol": 99.84}, {"member": "bare Ru(0001)", "note": "2p3/2 of Si in ClSi, bonded to Cl, and to 3 Ru of the surface; its sort is unchecked against measurements", "r²SCAN": 99.35, "RPBE": 99.39, "PBEsol": 99.51}, {"member": "bare Mo(110)", "note": "2p3/2 of Si, bonded to 4 Mo of the surface; its sort is unchecked against measurements", "r²SCAN": 98.08, "RPBE": 98.22, "PBEsol": 98.41}, {"member": "bare W(110)", "note": "2p3/2 of Si in ClSi, bonded to Cl, and to 4 W of the surface; its sort is unchecked against measurements", "r²SCAN": 99.27, "RPBE": 99.34, "PBEsol": 99.47}], "agreement": {"margin": 0.1, "all methods": {"on_each_member's_sign": {"agree": 4, "disagree": 0}, "on_each_pair's_order": {"agree": 5, "disagree": 0, "too_close_to_tell": 1}}, "RPBE against r²SCAN": {"on_each_member's_sign": {"agree": 4, "disagree": 0}, "on_each_pair's_order": {"agree": 5, "disagree": 0, "too_close_to_tell": 1}, "mean_difference": 0.075, "mean_absolute_difference_as_percent_of_the_mean_size": 0.1, "mean_absolute_difference_in_changes_between_members_as_percent_of_their_mean_size": 6.8}, "PBEsol against r²SCAN": {"on_each_member's_sign": {"agree": 4, "disagree": 0}, "on_each_pair's_order": {"agree": 5, "disagree": 0, "too_close_to_tell": 1}, "mean_difference": 0.225, "mean_absolute_difference_as_percent_of_the_mean_size": 0.2, "mean_absolute_difference_in_changes_between_members_as_percent_of_their_mean_size": 11.0}}}, {"quantity": "shift from free SiCl2's Si bonded to 2 Cl, in eV", "methods_and_checks": ["Plane-wave PAW DFT in VASP 6.6.1, as the difference of total energies with and without a core hole, corrected on a surface for the hole's periodic images. Each functional takes the same structure, which r²SCAN+rVV10 in our DFT code relaxed, mostly from a learned potential's proposal. Each element's binding energies are tied to one measured line, so the functionals' agreement on their size shows little, and it's their changes between members that test them. The runs have a frozen core, and on our test molecules r²SCAN's 2p shifts of Al, Si, P and S were on average 6 to 7% larger than all-electron PySCF's, by up to 0.6 eV, and some metals' were off by as large a share or more. A small shift whose initial- and final-state parts nearly cancel can be off by a larger one. A member with unlike atoms of an element gives the sort that its note names. Unless the quantity names an element, that atom can be of another element from one member to the next, as the one that binds comes first. Outside metals each face has its own zero, its vacuum level, so a change of binding energy between faces includes that of their potentials, and spectra wouldn't show it as it stands. Members can differ in their site and coverage, and their own records have the known errors."], "members": [{"member": "bare Cu(111)", "note": "2p3/2 of Si in ClSi, bonded to Cl, and to 3 Cu of the surface; counted from free SiCl2's Si bonded to 2 Cl; its sort is unchecked against measurements", "r²SCAN": -4.75, "RPBE": -4.78, "PBEsol": -4.46}, {"member": "bare Ru(0001)", "note": "2p3/2 of Si in ClSi, bonded to Cl, and to 3 Ru of the surface; counted from free SiCl2's Si bonded to 2 Cl; its sort is unchecked against measurements", "r²SCAN": -4.83, "RPBE": -4.81, "PBEsol": -4.54}, {"member": "bare Mo(110)", "note": "2p3/2 of Si, bonded to 4 Mo of the surface; counted from free SiCl2's Si bonded to 2 Cl; its sort is unchecked against measurements", "r²SCAN": -6.52, "RPBE": -6.41, "PBEsol": -6.08}, {"member": "bare W(110)", "note": "2p3/2 of Si in ClSi, bonded to Cl, and to 4 W of the surface; counted from free SiCl2's Si bonded to 2 Cl; its sort is unchecked against measurements", "r²SCAN": -5.04, "RPBE": -5.05, "PBEsol": -4.84}, {"member": "Si(100)-(2×1), with one H on each dimer atom", "note": "2p3/2 of Si in Cl2Si, bonded to 2 Cl, and to 2 Si of the surface; counted from free SiCl2's Si bonded to 2 Cl; its sort is unchecked against measurements", "r²SCAN": -3.51, "HSE06": -3.63, "PBEsol": -3.55}, {"member": "β-Si₃N₄(0001) with 6.0 NH₂ and 6.0 NH per nm²", "note": "2p3/2 of Si in Cl2Si, bonded to 2 Cl, and to N and Si of the surface; counted from free SiCl2's Si bonded to 2 Cl; its sort is unchecked against measurements", "r²SCAN": -3.4, "HSE06": -3.49, "PBEsol": -3.53}, {"member": "hydroxylated monoclinic HfO₂(-111), with 2.3 terminal OH and 2.3 bridging OH per nm²", "note": "2p3/2 of Si in ClSi, bonded to Cl, and to 2 O of the surface; counted from free SiCl2's Si bonded to 2 Cl; its sort is unchecked against measurements", "r²SCAN": -2.57, "HSE06": -2.64, "PBEsol": -2.62}, {"member": "amorphous SiO₂ with 4.1 OH per nm²", "note": "2p3/2 of Si in Cl2Si, bonded to 2 Cl, and to O and Si of the surface; counted from free SiCl2's Si bonded to 2 Cl; its sort is unchecked against measurements", "r²SCAN": -0.77, "HSE06": -0.86, "PBEsol": -0.93}, {"member": "α-cristobalite SiO₂(101) with 4.9 single silanols per nm²", "note": "2p3/2 of Si in Cl2Si, bonded to 2 Cl, and to O and Si of the surface; counted from free SiCl2's Si bonded to 2 Cl; its sort is unchecked against measurements", "r²SCAN": -1.09, "HSE06": -1.18, "PBEsol": -1.22}, {"member": "α-cristobalite SiO₂(101) with 2.4 OSiMe₃ and 2.4 OH per nm²", "note": "2p3/2 of Si in Cl2Si, bonded to 2 Cl, and to C and Si of the surface; counted from free SiCl2's Si bonded to 2 Cl; its sort is unchecked against measurements", "r²SCAN": -2.79, "HSE06": -2.92, "PBEsol": -2.89}], "agreement": {"margin": 0.1, "all methods": {"on_each_member's_sign": {"agree": 10, "disagree": 0}, "on_each_pair's_order": {"agree": 43, "disagree": 0, "too_close_to_tell": 2}}, "PBEsol against r²SCAN": {"on_each_member's_sign": {"agree": 10, "disagree": 0}, "on_each_pair's_order": {"agree": 43, "disagree": 0, "too_close_to_tell": 2}, "mean_difference": 0.061, "mean_absolute_difference_as_percent_of_the_mean_size": 5.2, "mean_absolute_difference_in_changes_between_members_as_percent_of_their_mean_size": 11.7}, "HSE06 against r²SCAN": {"on_each_member's_sign": {"agree": 6, "disagree": 0}, "on_each_pair's_order": {"agree": 15, "disagree": 0}, "mean_difference": -0.0983, "mean_absolute_difference_as_percent_of_the_mean_size": 4.2, "mean_absolute_difference_in_changes_between_members_as_percent_of_their_mean_size": 1.9}, "RPBE against r²SCAN": {"on_each_member's_sign": {"agree": 4, "disagree": 0}, "on_each_pair's_order": {"agree": 5, "disagree": 0, "too_close_to_tell": 1}, "mean_difference": 0.0225, "mean_absolute_difference_as_percent_of_the_mean_size": 0.8, "mean_absolute_difference_in_changes_between_members_as_percent_of_their_mean_size": 8.2}}}, {"quantity": "Cl 2p3/2 binding energy from the Fermi level, in eV", "methods_and_checks": ["Plane-wave PAW DFT in VASP 6.6.1, as the difference of total energies with and without a core hole, corrected on a surface for the hole's periodic images. Each functional takes the same structure, which r²SCAN+rVV10 in our DFT code relaxed, mostly from a learned potential's proposal. Each element's binding energies are tied to one measured line, so the functionals' agreement on their size shows little, and it's their changes between members that test them. The runs have a frozen core, and on our test molecules r²SCAN's 2p shifts of Al, Si, P and S were on average 6 to 7% larger than all-electron PySCF's, by up to 0.6 eV, and some metals' were off by as large a share or more. A small shift whose initial- and final-state parts nearly cancel can be off by a larger one. A member with unlike atoms of an element gives the sort that its note names. Unless the quantity names an element, that atom can be of another element from one member to the next, as the one that binds comes first. Outside metals each face has its own zero, its vacuum level, so a change of binding energy between faces includes that of their potentials, and spectra wouldn't show it as it stands. Members can differ in their site and coverage, and their own records have the known errors."], "members": [{"member": "bare Cu(111)", "note": "2p3/2 of Cl, bonded to 3 Cu of the surface; its sort is unchecked against measurements", "r²SCAN": 198.33, "RPBE": 198.4, "PBEsol": 198.41}, {"member": "bare Ru(0001)", "note": "2p3/2 of Cl, bonded to 3 Ru of the surface; its sort is unchecked against measurements", "r²SCAN": 198.79, "RPBE": 198.87, "PBEsol": 198.92}, {"member": "bare Mo(110)", "note": "2p3/2 of Cl, bonded to 3 Mo of the surface; its sort is unchecked against measurements", "r²SCAN": 199.32, "RPBE": 199.35, "PBEsol": 199.39}, {"member": "bare W(110)", "note": "2p3/2 of Cl, bonded to 3 W of the surface; its sort is unchecked against measurements", "r²SCAN": 199.57, "RPBE": 199.62, "PBEsol": 199.66}], "agreement": {"margin": 0.1, "all methods": {"on_each_member's_sign": {"agree": 4, "disagree": 0}, "on_each_pair's_order": {"agree": 6, "disagree": 0}}, "RPBE against r²SCAN": {"on_each_member's_sign": {"agree": 4, "disagree": 0}, "on_each_pair's_order": {"agree": 6, "disagree": 0}, "mean_difference": 0.0575, "mean_absolute_difference_as_percent_of_the_mean_size": 0.0, "mean_absolute_difference_in_changes_between_members_as_percent_of_their_mean_size": 4.0}, "PBEsol against r²SCAN": {"on_each_member's_sign": {"agree": 4, "disagree": 0}, "on_each_pair's_order": {"agree": 6, "disagree": 0}, "mean_difference": 0.0925, "mean_absolute_difference_as_percent_of_the_mean_size": 0.0, "mean_absolute_difference_in_changes_between_members_as_percent_of_their_mean_size": 4.5}}}, {"quantity": "shift from free SiCl2's Cl bonded to Si, in eV", "methods_and_checks": ["Plane-wave PAW DFT in VASP 6.6.1, as the difference of total energies with and without a core hole, corrected on a surface for the hole's periodic images. Each functional takes the same structure, which r²SCAN+rVV10 in our DFT code relaxed, mostly from a learned potential's proposal. Each element's binding energies are tied to one measured line, so the functionals' agreement on their size shows little, and it's their changes between members that test them. The runs have a frozen core, and on our test molecules r²SCAN's 2p shifts of Al, Si, P and S were on average 6 to 7% larger than all-electron PySCF's, by up to 0.6 eV, and some metals' were off by as large a share or more. A small shift whose initial- and final-state parts nearly cancel can be off by a larger one. A member with unlike atoms of an element gives the sort that its note names. Unless the quantity names an element, that atom can be of another element from one member to the next, as the one that binds comes first. Outside metals each face has its own zero, its vacuum level, so a change of binding energy between faces includes that of their potentials, and spectra wouldn't show it as it stands. Members can differ in their site and coverage, and their own records have the known errors."], "members": [{"member": "bare Cu(111)", "note": "2p3/2 of Cl, bonded to 3 Cu of the surface; counted from free SiCl2's Cl bonded to Si; its sort is unchecked against measurements", "r²SCAN": -2.95, "RPBE": -3.05, "PBEsol": -2.81}, {"member": "bare Ru(0001)", "note": "2p3/2 of Cl, bonded to 3 Ru of the surface; counted from free SiCl2's Cl bonded to Si; its sort is unchecked against measurements", "r²SCAN": -2.3, "RPBE": -2.32, "PBEsol": -2.05}, {"member": "bare Mo(110)", "note": "2p3/2 of Cl, bonded to 3 Mo of the surface; counted from free SiCl2's Cl bonded to Si; its sort is unchecked against measurements", "r²SCAN": -2.18, "RPBE": -2.26, "PBEsol": -2.02}, {"member": "bare W(110)", "note": "2p3/2 of Cl, bonded to 3 W of the surface; counted from free SiCl2's Cl bonded to Si; its sort is unchecked against measurements", "r²SCAN": -1.65, "RPBE": -1.75, "PBEsol": -1.57}, {"member": "Si(100)-(2×1), with one H on each dimer atom", "note": "2p3/2 of Cl in Cl2Si, bonded to Si; counted from free SiCl2's Cl bonded to Si; its sort is unchecked against measurements", "r²SCAN": -2.22, "HSE06": -2.21, "PBEsol": -2.26}, {"member": "β-Si₃N₄(0001) with 6.0 NH₂ and 6.0 NH per nm²", "note": "2p3/2 of Cl in Cl2Si, bonded to Si; counted from free SiCl2's Cl bonded to Si; its sort is unchecked against measurements", "r²SCAN": -2.65, "HSE06": -2.63, "PBEsol": -2.71}, {"member": "hydroxylated monoclinic HfO₂(-111), with 2.3 terminal OH and 2.3 bridging OH per nm²", "note": "2p3/2 of Cl, bonded to Hf of the surface; counted from free SiCl2's Cl bonded to Si; its sort is unchecked against measurements", "r²SCAN": -3.27, "HSE06": -3.25, "PBEsol": -3.2}, {"member": "amorphous SiO₂ with 4.1 OH per nm²", "note": "2p3/2 of Cl in Cl2Si, bonded to Si; counted from free SiCl2's Cl bonded to Si; its sort is unchecked against measurements", "r²SCAN": -0.61, "HSE06": -0.58, "PBEsol": -0.68}, {"member": "α-cristobalite SiO₂(101) with 4.9 single silanols per nm²", "note": "2p3/2 of Cl in Cl2Si, bonded to Si; counted from free SiCl2's Cl bonded to Si; its sort is unchecked against measurements", "r²SCAN": -0.57, "HSE06": -0.52, "PBEsol": -0.63}, {"member": "α-cristobalite SiO₂(101) with 2.4 OSiMe₃ and 2.4 OH per nm²", "note": "2p3/2 of Cl in Cl2Si, bonded to Si; counted from free SiCl2's Cl bonded to Si; its sort is unchecked against measurements", "r²SCAN": -1.8, "HSE06": -1.81, "PBEsol": -1.9}], "agreement": {"margin": 0.1, "all methods": {"on_each_member's_sign": {"agree": 10, "disagree": 0}, "on_each_pair's_order": {"agree": 40, "disagree": 0, "too_close_to_tell": 5}}, "PBEsol against r²SCAN": {"on_each_member's_sign": {"agree": 10, "disagree": 0}, "on_each_pair's_order": {"agree": 40, "disagree": 0, "too_close_to_tell": 5}, "mean_difference": 0.037, "mean_absolute_difference_as_percent_of_the_mean_size": 5.1, "mean_absolute_difference_in_changes_between_members_as_percent_of_their_mean_size": 13.3}, "HSE06 against r²SCAN": {"on_each_member's_sign": {"agree": 6, "disagree": 0}, "on_each_pair's_order": {"agree": 14, "disagree": 0, "too_close_to_tell": 1}, "mean_difference": 0.02, "mean_absolute_difference_as_percent_of_the_mean_size": 1.3, "mean_absolute_difference_in_changes_between_members_as_percent_of_their_mean_size": 1.8}, "RPBE against r²SCAN": {"on_each_member's_sign": {"agree": 4, "disagree": 0}, "on_each_pair's_order": {"agree": 5, "disagree": 0, "too_close_to_tell": 1}, "mean_difference": -0.075, "mean_absolute_difference_as_percent_of_the_mean_size": 3.3, "mean_absolute_difference_in_changes_between_members_as_percent_of_their_mean_size": 6.5}}}, {"quantity": "shift from the substrate's own line, of a surface atom that the species has changed, in eV", "methods_and_checks": ["Plane-wave PAW DFT in VASP 6.6.1, as the difference of total energies with and without a core hole, corrected on a surface for the hole's periodic images. Each functional takes the same structure, which r²SCAN+rVV10 in our DFT code relaxed, mostly from a learned potential's proposal. Each element's binding energies are tied to one measured line, so the functionals' agreement on their size shows little, and it's their changes between members that test them. The runs have a frozen core, and on our test molecules r²SCAN's 2p shifts of Al, Si, P and S were on average 6 to 7% larger than all-electron PySCF's, by up to 0.6 eV, and some metals' were off by as large a share or more. A small shift whose initial- and final-state parts nearly cancel can be off by a larger one. A member with unlike atoms of an element gives the sort that its note names. Unless the quantity names an element, that atom can be of another element from one member to the next, as the one that binds comes first. Outside metals each face has its own zero, its vacuum level, so a change of binding energy between faces includes that of their potentials, and spectra wouldn't show it as it stands. Members can differ in their site and coverage, and their own records have the known errors."], "members": [{"member": "bare Cu(111)", "note": "2p3/2 of surface Cu bonded to 9 Cu, and to Si of the species; its sort is unchecked against measurements", "r²SCAN": 0.27, "RPBE": 0.27, "PBEsol": 0.28}, {"member": "bare Ru(0001)", "note": "3d5/2 of surface Ru bonded to 9 Ru, and to Si of the species; its sort is unchecked against measurements", "r²SCAN": -0.4, "RPBE": -0.4, "PBEsol": -0.4}, {"member": "bare Mo(110)", "note": "3d5/2 of surface Mo bonded to 10 Mo, and to Si of the species; its sort is unchecked against measurements", "r²SCAN": -0.24, "RPBE": -0.26, "PBEsol": -0.26}, {"member": "bare W(110)", "note": "4f7/2 of surface W bonded to 10 W, and to Si of the species; its sort is unchecked against measurements", "r²SCAN": -0.15, "RPBE": -0.15, "PBEsol": -0.14}, {"member": "Si(100)-(2×1), with one H on each dimer atom", "note": "2p3/2 of surface Si bonded to H and 2 Si, and to Si of the species; its sort is unchecked against measurements", "r²SCAN": 0.17, "HSE06": 0.17, "PBEsol": 0.13}, {"member": "β-Si₃N₄(0001) with 6.0 NH₂ and 6.0 NH per nm²", "note": "2p3/2 of surface Si bonded to 3 N, and to Si of the species; its sort is unchecked against measurements", "r²SCAN": -0.13, "HSE06": -0.08, "PBEsol": -0.07}, {"member": "hydroxylated monoclinic HfO₂(-111), with 2.3 terminal OH and 2.3 bridging OH per nm²", "note": "4f7/2 of surface Hf bonded to 6 O, and to Cl of the species; its sort is unchecked against measurements", "r²SCAN": 0.09, "HSE06": 0.09, "PBEsol": 0.09}, {"member": "amorphous SiO₂ with 4.1 OH per nm²", "note": "2p3/2 of surface Si bonded to 3 O, and to Si of the species; its sort is unchecked against measurements", "r²SCAN": -0.63, "HSE06": -0.58, "PBEsol": -0.52}, {"member": "α-cristobalite SiO₂(101) with 4.9 single silanols per nm²", "note": "2p3/2 of surface Si bonded to 3 O, and to Si of the species; its sort is unchecked against measurements", "r²SCAN": -0.76, "HSE06": -0.71, "PBEsol": -0.67}, {"member": "α-cristobalite SiO₂(101) with 2.4 OSiMe₃ and 2.4 OH per nm²", "note": "2p3/2 of surface Si bonded to O and 2 C, and to Si of the species; its sort is unchecked against measurements", "r²SCAN": -2.15, "HSE06": -2.13, "PBEsol": -1.93}], "agreement": {"margin": 0.1, "all methods": {"on_each_member's_sign": {"agree": 8, "disagree": 0, "too_close_to_tell": 2}, "on_each_pair's_order": {"agree": 41, "disagree": 0, "too_close_to_tell": 4}}, "PBEsol against r²SCAN": {"on_each_member's_sign": {"agree": 8, "disagree": 0, "too_close_to_tell": 2}, "on_each_pair's_order": {"agree": 41, "disagree": 0, "too_close_to_tell": 4}, "mean_difference": 0.044, "mean_absolute_difference_as_percent_of_the_mean_size": 11.2, "mean_absolute_difference_in_changes_between_members_as_percent_of_their_mean_size": 11.8}, "HSE06 against r²SCAN": {"on_each_member's_sign": {"agree": 4, "disagree": 0, "too_close_to_tell": 2}, "on_each_pair's_order": {"agree": 14, "disagree": 0, "too_close_to_tell": 1}, "mean_difference": 0.0283, "mean_absolute_difference_as_percent_of_the_mean_size": 4.3, "mean_absolute_difference_in_changes_between_members_as_percent_of_their_mean_size": 2.9}, "RPBE against r²SCAN": {"on_each_member's_sign": {"agree": 4, "disagree": 0}, "on_each_pair's_order": {"agree": 5, "disagree": 0, "too_close_to_tell": 1}, "mean_difference": -0.005, "mean_absolute_difference_as_percent_of_the_mean_size": 1.9, "mean_absolute_difference_in_changes_between_members_as_percent_of_their_mean_size": 2.9}}}, {"quantity": "Si 2p3/2 binding energy from the clean face's vacuum level, in eV", "methods_and_checks": ["Plane-wave PAW DFT in VASP 6.6.1, as the difference of total energies with and without a core hole, corrected on a surface for the hole's periodic images. Each functional takes the same structure, which r²SCAN+rVV10 in our DFT code relaxed, mostly from a learned potential's proposal. Each element's binding energies are tied to one measured line, so the functionals' agreement on their size shows little, and it's their changes between members that test them. The runs have a frozen core, and on our test molecules r²SCAN's 2p shifts of Al, Si, P and S were on average 6 to 7% larger than all-electron PySCF's, by up to 0.6 eV, and some metals' were off by as large a share or more. A small shift whose initial- and final-state parts nearly cancel can be off by a larger one. A member with unlike atoms of an element gives the sort that its note names. Unless the quantity names an element, that atom can be of another element from one member to the next, as the one that binds comes first. Outside metals each face has its own zero, its vacuum level, so a change of binding energy between faces includes that of their potentials, and spectra wouldn't show it as it stands. Members can differ in their site and coverage, and their own records have the known errors."], "members": [{"member": "Si(100)-(2×1), with one H on each dimer atom", "note": "2p3/2 of Si in Cl2Si, bonded to 2 Cl, and to 2 Si of the surface; its sort is unchecked against measurements", "r²SCAN": 105.72, "HSE06": 105.8, "PBEsol": 105.68}, {"member": "β-Si₃N₄(0001) with 6.0 NH₂ and 6.0 NH per nm²", "note": "2p3/2 of Si in Cl2Si, bonded to 2 Cl, and to N and Si of the surface; its sort is unchecked against measurements", "r²SCAN": 105.83, "HSE06": 105.94, "PBEsol": 105.7}, {"member": "hydroxylated monoclinic HfO₂(-111), with 2.3 terminal OH and 2.3 bridging OH per nm²", "note": "2p3/2 of Si in ClSi, bonded to Cl, and to 2 O of the surface; its sort is unchecked against measurements", "r²SCAN": 106.65, "HSE06": 106.79, "PBEsol": 106.61}, {"member": "amorphous SiO₂ with 4.1 OH per nm²", "note": "2p3/2 of Si in Cl2Si, bonded to 2 Cl, and to O and Si of the surface; its sort is unchecked against measurements", "r²SCAN": 108.46, "HSE06": 108.57, "PBEsol": 108.3}, {"member": "α-cristobalite SiO₂(101) with 4.9 single silanols per nm²", "note": "2p3/2 of Si in Cl2Si, bonded to 2 Cl, and to O and Si of the surface; its sort is unchecked against measurements", "r²SCAN": 108.13, "HSE06": 108.25, "PBEsol": 108.01}, {"member": "α-cristobalite SiO₂(101) with 2.4 OSiMe₃ and 2.4 OH per nm²", "note": "2p3/2 of Si in Cl2Si, bonded to 2 Cl, and to C and Si of the surface; its sort is unchecked against measurements", "r²SCAN": 106.44, "HSE06": 106.51, "PBEsol": 106.34}], "agreement": {"margin": 0.1, "all methods": {"on_each_member's_sign": {"agree": 6, "disagree": 0}, "on_each_pair's_order": {"agree": 14, "disagree": 0, "too_close_to_tell": 1}}, "HSE06 against r²SCAN": {"on_each_member's_sign": {"agree": 6, "disagree": 0}, "on_each_pair's_order": {"agree": 15, "disagree": 0}, "mean_difference": 0.105, "mean_absolute_difference_as_percent_of_the_mean_size": 0.1, "mean_absolute_difference_in_changes_between_members_as_percent_of_their_mean_size": 2.3}, "PBEsol against r²SCAN": {"on_each_member's_sign": {"agree": 6, "disagree": 0}, "on_each_pair's_order": {"agree": 14, "disagree": 0, "too_close_to_tell": 1}, "mean_difference": -0.0983, "mean_absolute_difference_as_percent_of_the_mean_size": 0.1, "mean_absolute_difference_in_changes_between_members_as_percent_of_their_mean_size": 4.3}}}, {"quantity": "Cl 2p3/2 binding energy from the clean face's vacuum level, in eV", "methods_and_checks": ["Plane-wave PAW DFT in VASP 6.6.1, as the difference of total energies with and without a core hole, corrected on a surface for the hole's periodic images. Each functional takes the same structure, which r²SCAN+rVV10 in our DFT code relaxed, mostly from a learned potential's proposal. Each element's binding energies are tied to one measured line, so the functionals' agreement on their size shows little, and it's their changes between members that test them. The runs have a frozen core, and on our test molecules r²SCAN's 2p shifts of Al, Si, P and S were on average 6 to 7% larger than all-electron PySCF's, by up to 0.6 eV, and some metals' were off by as large a share or more. A small shift whose initial- and final-state parts nearly cancel can be off by a larger one. A member with unlike atoms of an element gives the sort that its note names. Unless the quantity names an element, that atom can be of another element from one member to the next, as the one that binds comes first. Outside metals each face has its own zero, its vacuum level, so a change of binding energy between faces includes that of their potentials, and spectra wouldn't show it as it stands. Members can differ in their site and coverage, and their own records have the known errors."], "members": [{"member": "Si(100)-(2×1), with one H on each dimer atom", "note": "2p3/2 of Cl in Cl2Si, bonded to Si; its sort is unchecked against measurements", "r²SCAN": 203.92, "HSE06": 203.89, "PBEsol": 203.89}, {"member": "β-Si₃N₄(0001) with 6.0 NH₂ and 6.0 NH per nm²", "note": "2p3/2 of Cl in Cl2Si, bonded to Si; its sort is unchecked against measurements", "r²SCAN": 203.48, "HSE06": 203.47, "PBEsol": 203.43}, {"member": "hydroxylated monoclinic HfO₂(-111), with 2.3 terminal OH and 2.3 bridging OH per nm²", "note": "2p3/2 of Cl, bonded to Hf of the surface; its sort is unchecked against measurements", "r²SCAN": 202.86, "HSE06": 202.85, "PBEsol": 202.94}, {"member": "amorphous SiO₂ with 4.1 OH per nm²", "note": "2p3/2 of Cl in Cl2Si, bonded to Si; its sort is unchecked against measurements", "r²SCAN": 205.53, "HSE06": 205.52, "PBEsol": 205.47}, {"member": "α-cristobalite SiO₂(101) with 4.9 single silanols per nm²", "note": "2p3/2 of Cl in Cl2Si, bonded to Si; its sort is unchecked against measurements", "r²SCAN": 205.56, "HSE06": 205.57, "PBEsol": 205.52}, {"member": "α-cristobalite SiO₂(101) with 2.4 OSiMe₃ and 2.4 OH per nm²", "note": "2p3/2 of Cl in Cl2Si, bonded to Si; its sort is unchecked against measurements", "r²SCAN": 204.33, "HSE06": 204.29, "PBEsol": 204.25}], "agreement": {"margin": 0.1, "all methods": {"on_each_member's_sign": {"agree": 6, "disagree": 0}, "on_each_pair's_order": {"agree": 14, "disagree": 0, "too_close_to_tell": 1}}, "HSE06 against r²SCAN": {"on_each_member's_sign": {"agree": 6, "disagree": 0}, "on_each_pair's_order": {"agree": 14, "disagree": 0, "too_close_to_tell": 1}, "mean_difference": -0.015, "mean_absolute_difference_as_percent_of_the_mean_size": 0.0, "mean_absolute_difference_in_changes_between_members_as_percent_of_their_mean_size": 1.5}, "PBEsol against r²SCAN": {"on_each_member's_sign": {"agree": 6, "disagree": 0}, "on_each_pair's_order": {"agree": 14, "disagree": 0, "too_close_to_tell": 1}, "mean_difference": -0.03, "mean_absolute_difference_as_percent_of_the_mean_size": 0.0, "mean_absolute_difference_in_changes_between_members_as_percent_of_their_mean_size": 4.5}}}]}